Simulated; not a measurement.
{"formula": "TbZnPO", "space_group": "R-3m", "property": "effective masses", "method": {"name": "r²SCAN without spin–orbit coupling or phonons, as the bare bands' conductivity masses, averaged over each edge's carriers at 300 K", "program": "Our DFT code and BoltzTraP2 26.3.1", "known_error": "We have no test with 4f electrons in the core, and in our tests against HSE06 with spin–orbit coupling, r²SCAN's mean masses were 8% off for the electrons of 12 semiconductors and 13% off for the holes of nine, which were mostly too light."}, "notes": ["A carrier's mass is the harmonic mean over directions.", "The distance to the next band is the least at one k-point, among the states within 0.1 eV of the edge.", "Real 4f levels, which are left out, can lie within the gap, and then take the place of a band edge.", "Coordinates of k are in the reciprocal axes of the conventional cell.", "The remaining notes are on the crystal's structure and ground state.", "Tb is calculated as trivalent, with its 4f electrons held in the core, so their moment and levels are left out. Its PAW file is pslibrary's, regenerated with an added f projector that was set by agreement with VASP.", "Tb's filled 4f level can really lie above the anions' bands, and narrow the gap greatly.", "The gap in r²SCAN is typically 20 to 30% too narrow, by our tests."], "caution": "Some of these results are doubtful; see the notes after them.", "values": {"electron_mass_mₑ": 0.84, "electron_masses_by_direction_mₑ": {"in the ab plane": 0.71, "along c": 1.3}, "electron_density_of_states_mass_mₑ": 2.7, "effective_density_of_conduction_states_at_300_K_per_cm3": 1.1e+20, "conduction_bottom_at": "near k = (0.31, 0.3, 0.03)", "distance_to_the_next_conduction_band_eV": 0.39, "hole_mass_mₑ": 0.48, "hole_masses_by_direction_mₑ": {"in the ab plane": 0.33, "along c": 4.2}, "hole_density_of_states_mass_mₑ": 1.3, "effective_density_of_valence_states_at_300_K_per_cm3": 3.6e+19, "valence_top_at": "zone-boundary point k = (0, 0, 1.5)", "distance_to_the_next_valence_band_eV": 0.0}, "structure": {"cell": {"a": 3.885, "c": 30.356}, "sites": [["Tb", "6c", 0, 0, 0.12], ["Zn", "6c", 0, 0, 0.3037], ["P", "6c", 0, 0, 0.3875], ["O", "6c", 0, 0, 0.1946]], "relaxed_in": "r²SCAN", "starting_structure": "a calculated one, made by putting other elements into a structure from the Materials Project or the Crystallography Open Database and relaxing it with the learned potential PET-OMat"}, "ground_state": {"method": "r²SCAN", "program": "our DFT code", "energy_above_hull_meV_per_atom": 0, "magnetic_order_without_4f_moments": "none"}, "notes_on_the_results": {"notes": ["Two bands meet at the valence top, to within 5 meV.", "HSE06 puts the conduction bottom at Γ, so the electrons' masses may differ from these.", "The remaining notes are on the crystal's structure and ground state.", "Learned potentials relaxed some other structures of this formula and put them higher, and DFT didn't calculate them, so one may still be lower."]}, "run_times": {"this_property": ["Our DFT code, r²SCAN single point with band energies, 3 runs (8 atoms, 100 k-points): from 6 s (bands at 1 k-point) to 18 s (bands at 189 k-points) on 4 vCPUs (Intel Xeon), summing to 37 s.", "Our DFT code, r²SCAN single point with band energies, 4 runs (8 atoms, 100 k-points): from 9 s (bands at 320 k-points) to 18 s (bands at 248 k-points) on 16 vCPUs (Intel Xeon), summing to 53 s.", "BoltzTraP2, band interpolation and Boltzmann transport (8 atoms, 4 bands, 700 irreducible k-points): 24 s on 4 vCPUs (AMD EPYC).", "Together these used 18 vCPU-minutes."]}}